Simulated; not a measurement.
{"series": "The ions of Hf(MeCp)(NMe2)ₙ, in the gas", "what_changes": "the number of NMe2 ligands, n", "about": "These values are gathered from the members' own records, and the series may have further members that aren't given here. A pair of members is compared in the methods that have both. The methods disagree on it if two put it in opposite orders, each by more than any stated margin, and it's otherwise too close to tell if one is within that margin. Signs are counted likewise. A percentage is null where the mean size is within the margin. Agreement between methods doesn't show that they're right.", "quantities": [{"quantity": "the vertical ionisation energy, in eV", "methods_and_checks": ["Single points in PySCF, in a triple-zeta basis with diffuse functions (quadruple zeta for CCSD(T)), on ωB97X-D3(BJ) structures, with a shared spin–orbit shift and, unless the value is vertical, zero-point energy. A member may never have been made. The check that follows covers only the members that are marked as within it. On 24 measured vertical ionisation energies of transition metals' compounds (d⁰ and d¹⁰ halides and oxides, metallocenes and two carbonyls), ωB97M-V is off by a mean of 0.22 eV (2.3%), which passes the limit of 5% that was set beforehand, as do its trends."], "members": [{"member": "Hf(MeCp)", "note": "In ωB97M-V, Hf(MeCp)⁺ at the neutral's structure is a mixture of spins (⟨S²⟩ is 0.56, against 0.00 for a pure singlet), and no energy is corrected for that. In the reference determinant of CCSD(T), Hf(MeCp) is a mixture of spins (⟨S²⟩ is 0.96, against 0.75 for a pure doublet), which makes CCSD(T) and B2GP-PLYP-D3(BJ) less sure.", "ωB97M-V": 5.91, "PBE0-D3(BJ)": 5.85, "r²SCAN-D4": 5.84, "B2GP-PLYP-D3(BJ)": 5.86, "CCSD(T)": 6.09}, {"member": "Hf(MeCp)(NMe2)", "note": "The methods disagree on the spin of Hf(MeCp)(NMe2): the triplet is lower in r²SCAN-D4, by up to 0.02 eV. The relaxed Hf(MeCp)(NMe2) is taken as the singlet in every method. In ωB97M-V, Hf(MeCp)(NMe2) is a mixture of spins (⟨S²⟩ is 0.32, against 0.00 for a pure singlet), and no energy is corrected for that.", "ωB97M-V": 6.04, "PBE0-D3(BJ)": 5.94, "r²SCAN-D4": 6.05, "B2GP-PLYP-D3(BJ)": 5.87}, {"member": "Hf(MeCp)(NMe2)2", "ωB97M-V": 5.38, "PBE0-D3(BJ)": 5.4, "r²SCAN-D4": 5.48, "B2GP-PLYP-D3(BJ)": 5.32}, {"member": "Hf(MeCp)(NMe2)3", "ωB97M-V": 7.18, "PBE0-D3(BJ)": 6.77, "r²SCAN-D4": 6.52, "B2GP-PLYP-D3(BJ)": 7.12}], "agreement": {"margin": 0.05, "all methods": {"on_each_member's_sign": {"agree": 4, "disagree": 0}, "on_each_pair's_order": {"agree": 5, "disagree": 0, "too_close_to_tell": 1}}, "PBE0-D3(BJ) against ωB97M-V": {"on_each_member's_sign": {"agree": 4, "disagree": 0}, "on_each_pair's_order": {"agree": 6, "disagree": 0}, "mean_difference": -0.137, "mean_absolute_difference_as_percent_of_the_mean_size": 2.4, "mean_absolute_difference_in_changes_between_members_as_percent_of_their_mean_size": 24.1}, "r²SCAN-D4 against ωB97M-V": {"on_each_member's_sign": {"agree": 4, "disagree": 0}, "on_each_pair's_order": {"agree": 6, "disagree": 0}, "mean_difference": -0.155, "mean_absolute_difference_as_percent_of_the_mean_size": 3.4, "mean_absolute_difference_in_changes_between_members_as_percent_of_their_mean_size": 42.7}, "B2GP-PLYP-D3(BJ) against ωB97M-V": {"on_each_member's_sign": {"agree": 4, "disagree": 0}, "on_each_pair's_order": {"agree": 5, "disagree": 0, "too_close_to_tell": 1}, "mean_difference": -0.085, "mean_absolute_difference_as_percent_of_the_mean_size": 1.4, "mean_absolute_difference_in_changes_between_members_as_percent_of_their_mean_size": 6.5}}}, {"quantity": "the adiabatic ionisation energy, in eV", "methods_and_checks": ["Single points in PySCF, in a triple-zeta basis with diffuse functions (quadruple zeta for CCSD(T)), on ωB97X-D3(BJ) structures, with a shared spin–orbit shift and, unless the value is vertical, zero-point energy. A member may never have been made. Each ion has the lowest form that any start reached. Other isomers weren't searched for, and may lie lower. The check that follows covers only the members that are marked as within it. On 23 measured adiabatic ionisation energies of transition metals' compounds (small oxides, carbonyls, Cp compounds and three monofluorides), ωB97M-V is off by a mean of 0.22 eV (2.9%), which passes the limit of 5% that was set beforehand, as do its trends."], "members": [{"member": "Hf(MeCp)", "note": "The methods disagree on the spin of Hf(MeCp)⁺: the triplet is lower in PBE0-D3(BJ) and r²SCAN-D4, by up to 0.07 eV. The relaxed Hf(MeCp)⁺ is taken as the singlet in every method. In the reference determinant of CCSD(T), Hf(MeCp) is a mixture of spins (⟨S²⟩ is 0.96, against 0.75 for a pure doublet), which makes CCSD(T) and B2GP-PLYP-D3(BJ) less sure. Its own record has more doubts.", "ωB97M-V": 5.87, "PBE0-D3(BJ)": 5.79, "r²SCAN-D4": 5.78, "B2GP-PLYP-D3(BJ)": 5.83, "CCSD(T)": 6.07}, {"member": "Hf(MeCp)(NMe2)", "note": "Hf(MeCp)(NMe2)⁺ has 1 new Hf–C contact at a bonding distance (2.58 Å) and 1 new Hf–H contact at a bonding distance (2.30 Å). So this value isn't comparable with an intact ion's. The methods disagree on the spin of Hf(MeCp)(NMe2): the triplet is lower in r²SCAN-D4, by up to 0.02 eV. The relaxed Hf(MeCp)(NMe2) is taken as the singlet in every method. In ωB97M-V, Hf(MeCp)(NMe2) is a mixture of spins (⟨S²⟩ is 0.32, against 0.00 for a pure singlet), and no energy is corrected for that.", "ωB97M-V": 5.46, "PBE0-D3(BJ)": 5.26, "r²SCAN-D4": 5.25, "B2GP-PLYP-D3(BJ)": 5.28}, {"member": "Hf(MeCp)(NMe2)2", "ωB97M-V": 5.16, "PBE0-D3(BJ)": 5.15, "r²SCAN-D4": 5.2, "B2GP-PLYP-D3(BJ)": 5.1}, {"member": "Hf(MeCp)(NMe2)3", "ωB97M-V": 6.71, "PBE0-D3(BJ)": 6.5, "r²SCAN-D4": 6.37, "B2GP-PLYP-D3(BJ)": 6.66}], "agreement": {"margin": 0.05, "all methods": {"on_each_member's_sign": {"agree": 4, "disagree": 0}, "on_each_pair's_order": {"agree": 5, "disagree": 0, "too_close_to_tell": 1}}, "PBE0-D3(BJ) against ωB97M-V": {"on_each_member's_sign": {"agree": 4, "disagree": 0}, "on_each_pair's_order": {"agree": 6, "disagree": 0}, "mean_difference": -0.125, "mean_absolute_difference_as_percent_of_the_mean_size": 2.2, "mean_absolute_difference_in_changes_between_members_as_percent_of_their_mean_size": 14.2}, "r²SCAN-D4 against ωB97M-V": {"on_each_member's_sign": {"agree": 4, "disagree": 0}, "on_each_pair's_order": {"agree": 5, "disagree": 0, "too_close_to_tell": 1}, "mean_difference": -0.15, "mean_absolute_difference_as_percent_of_the_mean_size": 2.9, "mean_absolute_difference_in_changes_between_members_as_percent_of_their_mean_size": 24.9}, "B2GP-PLYP-D3(BJ) against ωB97M-V": {"on_each_member's_sign": {"agree": 4, "disagree": 0}, "on_each_pair's_order": {"agree": 6, "disagree": 0}, "mean_difference": -0.0825, "mean_absolute_difference_as_percent_of_the_mean_size": 1.4, "mean_absolute_difference_in_changes_between_members_as_percent_of_their_mean_size": 8.5}}}, {"quantity": "the adiabatic electron affinity, in eV", "methods_and_checks": ["Single points in PySCF, in a triple-zeta basis with diffuse functions (quadruple zeta for CCSD(T)), on ωB97X-D3(BJ) structures, with a shared spin–orbit shift and, unless the value is vertical, zero-point energy. A member may never have been made. Each ion has the lowest form that any start reached. Other isomers weren't searched for, and may lie lower. The check that follows covers only the members that are marked as within it. On 36 measured adiabatic electron affinities of transition metals' compounds (mostly oxides and carbonyls, with only two halides), ωB97M-V is off by a mean of 0.20 eV (9.8%), which passes the limit of 12% that was set beforehand, as do its trends."], "members": [{"member": "Hf(MeCp)", "note": "Hf(MeCp)⁻ holds its electron so weakly that more diffuse functions might bind it markedly more. In the reference determinant of CCSD(T), Hf(MeCp) is a mixture of spins (⟨S²⟩ is 0.96, against 0.75 for a pure doublet), which makes CCSD(T) and B2GP-PLYP-D3(BJ) less sure. Its own record has more doubts.", "ωB97M-V": 0.2, "PBE0-D3(BJ)": 0.46, "r²SCAN-D4": 0.51, "B2GP-PLYP-D3(BJ)": 0.28, "CCSD(T)": 0.37}, {"member": "Hf(MeCp)(NMe2)", "note": "The methods disagree on the spin of Hf(MeCp)(NMe2): the triplet is lower in r²SCAN-D4, by up to 0.02 eV. The relaxed Hf(MeCp)(NMe2) is taken as the singlet in every method. In ωB97M-V, Hf(MeCp)(NMe2) is a mixture of spins (⟨S²⟩ is 0.32, against 0.00 for a pure singlet), and no energy is corrected for that. Its own record has more doubts.", "ωB97M-V": 0.26, "PBE0-D3(BJ)": 0.32, "r²SCAN-D4": 0.37, "B2GP-PLYP-D3(BJ)": 0.33}, {"member": "Hf(MeCp)(NMe2)2", "note": "Hf(MeCp)(NMe2)2⁻ holds its electron so weakly that more diffuse functions might bind it markedly more.", "ωB97M-V": 0.01, "PBE0-D3(BJ)": 0.03, "r²SCAN-D4": 0.06, "B2GP-PLYP-D3(BJ)": 0.14}, {"member": "Hf(MeCp)(NMe2)3", "note": "The lowest form found of Hf(MeCp)(NMe2)3⁻ doesn't hold its electron in ωB97M-V."}], "agreement": {"margin": 0.05, "all methods": {"on_each_member's_sign": {"agree": 2, "disagree": 0, "too_close_to_tell": 1}, "on_each_pair's_order": {"agree": 2, "disagree": 1}}, "PBE0-D3(BJ) against ωB97M-V": {"on_each_member's_sign": {"agree": 2, "disagree": 0, "too_close_to_tell": 1}, "on_each_pair's_order": {"agree": 2, "disagree": 1}, "mean_difference": 0.113, "mean_absolute_difference_as_percent_of_the_mean_size": 72.3, "mean_absolute_difference_in_changes_between_members_as_percent_of_their_mean_size": 96.0}, "r²SCAN-D4 against ωB97M-V": {"on_each_member's_sign": {"agree": 2, "disagree": 0, "too_close_to_tell": 1}, "on_each_pair's_order": {"agree": 2, "disagree": 1}, "mean_difference": 0.157, "mean_absolute_difference_as_percent_of_the_mean_size": 100.0, "mean_absolute_difference_in_changes_between_members_as_percent_of_their_mean_size": 104.0}, "B2GP-PLYP-D3(BJ) against ωB97M-V": {"on_each_member's_sign": {"agree": 2, "disagree": 0, "too_close_to_tell": 1}, "on_each_pair's_order": {"agree": 2, "disagree": 0, "too_close_to_tell": 1}, "mean_difference": 0.0933, "mean_absolute_difference_as_percent_of_the_mean_size": 59.6, "mean_absolute_difference_in_changes_between_members_as_percent_of_their_mean_size": 24.0}}}, {"quantity": "the peak of the total cross section for ionisation by electrons, in Å²", "methods_and_checks": ["The binary-encounter-Bethe (BEB) model, on PySCF's Hartree–Fock orbitals with its threshold moved to DFT's ionisation energy, or on G₀W₀'s levels from ωB97X-D3(BJ). Both have core potentials beyond Ne. On 1 measured peak cross section of a transition metal's compound, BEB on Hartree–Fock's levels is off by 0.30 Å² (2.0%), but that is too few to judge."], "members": [{"member": "Hf(MeCp)", "note": "In the reference determinant of CCSD(T), Hf(MeCp) is a mixture of spins (⟨S²⟩ is 0.96, against 0.75 for a pure doublet), which makes CCSD(T) and B2GP-PLYP-D3(BJ) less sure.", "BEB on Hartree–Fock's levels": 19.9, "BEB on G₀W₀'s levels": 22.0}, {"member": "Hf(MeCp)(NMe2)", "note": "The methods disagree on the spin of Hf(MeCp)(NMe2): the triplet is lower in r²SCAN-D4, by up to 0.02 eV. The relaxed Hf(MeCp)(NMe2) is taken as the singlet in every method. In ωB97M-V, Hf(MeCp)(NMe2) is a mixture of spins (⟨S²⟩ is 0.32, against 0.00 for a pure singlet), and no energy is corrected for that.", "BEB on Hartree–Fock's levels": 27.1, "BEB on G₀W₀'s levels": 30.7}, {"member": "Hf(MeCp)(NMe2)2", "BEB on Hartree–Fock's levels": 33.9, "BEB on G₀W₀'s levels": 39.0}, {"member": "Hf(MeCp)(NMe2)3", "BEB on Hartree–Fock's levels": 40.8, "BEB on G₀W₀'s levels": 47.3}], "agreement": {"BEB on G₀W₀'s levels against BEB on Hartree–Fock's levels": {"on_each_member's_sign": {"agree": 4, "disagree": 0}, "on_each_pair's_order": {"agree": 6, "disagree": 0}, "mean_difference": 4.33, "mean_absolute_difference_as_percent_of_the_mean_size": 14.2, "mean_absolute_difference_in_changes_between_members_as_percent_of_their_mean_size": 21.2}}}, {"quantity": "the mean static electronic polarisability, in Å³", "methods_and_checks": ["ωB97M-V without its VV10 term, in PySCF, with all electrons in x2c-TZVPPall and diffuse functions. The polarisability is the electronic part alone, from the dipole in small static fields. The check that follows covers only the members that are marked as within it. On 16 measured polarisabilities (of hydrides, halides, three metallocenes and OsO4), ωB97M-V is off by a mean of 0.31 Å³ (3.6%), which passes the limit of 6% that was set beforehand, as do its trends."], "members": [{"member": "Hf(MeCp)", "note": "In the reference determinant of CCSD(T), Hf(MeCp) is a mixture of spins (⟨S²⟩ is 0.96, against 0.75 for a pure doublet), which makes CCSD(T) and B2GP-PLYP-D3(BJ) less sure.", "ωB97M-V": 22.9}, {"member": "Hf(MeCp)(NMe2)", "note": "The methods disagree on the spin of Hf(MeCp)(NMe2): the triplet is lower in r²SCAN-D4, by up to 0.02 eV. The relaxed Hf(MeCp)(NMe2) is taken as the singlet in every method. In ωB97M-V, Hf(MeCp)(NMe2) is a mixture of spins (⟨S²⟩ is 0.32, against 0.00 for a pure singlet), and no energy is corrected for that.", "ωB97M-V": 24.0}, {"member": "Hf(MeCp)(NMe2)2", "ωB97M-V": 27.0}, {"member": "Hf(MeCp)(NMe2)3", "ωB97M-V": 31.1}]}]}